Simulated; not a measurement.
{"title": "H₂O breaking the last Si–O back bond of (*O)SiF₂(CH₃), on α-cristobalite SiO₂(101) with 4.9 single silanols per nm²", "sort": "cleavage of the last back bond", "process": "chemical etching, by neutral molecules or atoms in a vacuum, with no ions, light or solvent", "equation": "(*O)SiF₂(CH₃) + H₂O(g) → *OH + SiF₂(CH₃)(OH)(g)", "notation": "A star marks an atom that is bound to the rest of the solid, a dot a dangling bond, and (g) one molecule or atom in the gas.", "surface": "α-cristobalite SiO₂(101) with 4.9 single silanols per nm². In place of one OH, a further Si atom with CH₃, F and F was bound to the surface through O.", "molecules": ["H₂O, water"], "series": [{"series": "A molecule breaks one of a surface atom's bonds (the proton's relay: none; the surface: α-cristobalite SiO₂(101) with 4.9 single silanols per nm²; the site: 1; the bond: to *O (a back bond); the atom's end groups: F₂(CH₃); the atom's bonds to the solid: 1; the added atom: Si through O)", "what_changes": "the etchant", "here": "H₂O"}, {"series": "A molecule breaks one of a surface atom's bonds (the etchant: H₂O; the proton's relay: none; the surface: α-cristobalite SiO₂(101) with 4.9 single silanols per nm²; the site: 1; the bond: to *O (a back bond); the atom's bonds to the solid: 1; the added atom: Si through O)", "what_changes": "the atom's end groups", "here": "F₂(CH₃)"}], "method": {"slab": "The slab was cut from the bulk crystal, with two sheets of tetrahedra. Its lowest layers are held at the bulk's places, and their cut bonds are capped with H. Its top was annealed with the learned potential PET-MAD-S 1.6, and r²SCAN+rVV10 then chose among several forms. For this record DFT relaxed all but the 40 held atoms of the slab's 118 (Si₃₃CH₁₈O₆₄F₂), in a periodic cell of 12.86 by 12.86 Å at 99° (1.63 nm²) that is 25 Å high. The cell's sides and the held atoms' places were set beforehand, with our DFT code, another plane-wave PAW code.", "dft": "Plane-wave PAW DFT in VASP 6.6.1, with a cutoff of 500 eV, the Γ point alone, Gaussian smearing of 0.01 eV and a dipole correction. Each gas is one molecule in a box, at the same cutoff. The PAW datasets are VASP's C_GW_new, F_GW_new, H_GW, O_GW_new and Si, whose projectors are applied in real space on slabs. Structures were converged on r²SCAN+rVV10's own forces, to 0.03 eV/Å unless a doubt says otherwise, by our optimiser, in which a learned potential only chooses the next point. Each energy is then a single point from a fresh start, with its total moment held at a whole number. Where a closed shell on a slab had orbitals that polarise easily, or a narrow gap, a start with opposed moments was tried too, and a triplet if that won, if the gap was narrow or, in r²SCAN+rVV10, if one atom had filled and empty levels close together. A molecule with a small gap was tried at other total moments. Other methods began from r²SCAN+rVV10's moments, and on a slab kept an open shell's total. The lowest state is given, and that search can miss a lower one. The values in HSE06-D3(BJ), rev-vdW-DF2 and RPBE are such single points on r²SCAN+rVV10's structures, and not those methods' own minima or saddles. RPBE has no dispersion term, so can put a state that dispersion binds, as it does a large adsorbed molecule, far too high. Short launches in RPBE start each run, seed its spins, and print the charges of r²SCAN+rVV10's orbitals, which they then hold still. Their energies and forces, of which VASP can warn, aren't used. HSE06's exact exchange is on VASP's coarser grid (PRECFOCK = Fast), which by an estimate puts about 1% of such cases off by 0.02 to 0.05 eV, or over 10% of a small value.", "search": "Paths were searched with the potential PET-MAD (PET-MAD-S 1.6, learned from r²SCAN without spin), with D3(BJ) added. From 1 choice of reacting atoms it relaxed 175 poses with the bonds half made, tried to climb from 25 of them to saddles, and drove the bonds from 16 other starts, and found 41 paths, repeats included. 8 of the lowest paths were then tried in DFT. The record gives one that runs downhill from the gas if there is one, and otherwise the lowest, preferring those without side reactions. Each saddle has a negative curvature in DFT, and was followed down on both sides. A lower path, or another reaction altogether, may exist. Any barrier between the gas and the path's start wasn't searched for in DFT. Beside those counts, a second search from 31 new starts, with another learned potential, offered DFT two further paths. The lowest product was also sought by a second search, from new starts.", "clusters": "A value “on a cluster” is the slab's in HSE06-D3(BJ), plus the named method's less HSE06-D3(BJ)'s on CH8F2O2Si2, which is cut from each structure around the reacting atoms, with H on its 3 cut bonds. A gas is its own cluster. Those runs are PySCF's, all-electron and scalar-relativistic (X2C), with density fitting and no counterpoise correction. The functionals are in x2c-TZVPPall with added diffuse functions, and the VV10 and rVV10 terms are evaluated on densities that were converged without them. CCSD(T) is on restricted Hartree–Fock orbitals in x2c-TZVPPall, with a frozen core, and without the empty natural orbitals that MP2 and HSE06 hardly fill. MP2 adds those orbitals and the step to x2c-QZVPPall with diffuse functions, without extrapolating. Whatever the cluster leaves out, such as most of a molecule's binding by dispersion, stays the hybrid's. As a test of the cut, the change from r²SCAN+rVV10 to HSE06-D3(BJ) in the barrier differs by 0.02 eV between cluster and slab, or 1% of that value. In six steps of deposition, ωB97M-V's values on a cluster lay a mean 0.07 eV (6%) from its values on the whole slab in our DFT code, mostly binding more, and 0.19 eV (25%) for one adsorption.", "zero_point_terms": "They are harmonic, from the vibrations of 12 atoms at and around the reacting bonds, with all the others held. DFT's are from central differences of 0.03 Å, which soften the turning of an X–H, so that a free H₂'s or HF's reads up to about 200i cm⁻¹. "}, "known_errors": ["Where 17 saddles from the same search were set against experiments, mostly for small molecules on silicon and metals, r²SCAN+rVV10's energy from the gas was off by 0.38 eV on average (70% of their mean size), and too low in 16. Against seven measured activation energies of eliminations from silanes, halodisilanes and germanes in the gas, r²SCAN+rVV10 with zero-point terms was off by 0.18 eV on average (8%), and missed our mark on the changes between like reactions (0.28 eV off, or about 100% of their mean size). On those molecules ωB97M-V (7%) and CCSD(T) (5%) met our marks. The highest step of one atom's removal didn't predict the measured activation energies of eight whole etches of Si and SiO₂, and missed our mark. Three of those, all by halogens or their atoms, had a stage for which no path to a stable product was found, and the other five were off by 0.8 eV on average (about 80%). These checks, and any counts of repeated searches, are from calculations in our DFT code, another code. The quickest 26 of 28 steps that were searched afresh in both codes had the same sort of outcome, though in one a search found only a part of the path. Their r²SCAN+rVV10 barriers and other energies differed by a mean 0.018 eV (under 2%), and by at most 0.05 eV but for two reaction energies (0.13 and 0.28 eV), whose searches probably found different products. The other 2 weren't compared.", "In a random 44 steps with a whole barrier, a harder search from another seed moved that by a mean 0.04 eV (3%), and lowered no highest saddle by over 0.05 eV, but in two it found only a barrier 0.3 or 0.5 eV (5 or 48%) higher. Of eight with a partial or stray path, it lowered one by 1.05 eV (75% of those barriers' mean). Of 11 with no barrier, it gave a saddle in one. ", "Energies are electronic ones, extrapolated to no smearing, with no zero-point, thermal or entropy terms and no spin–orbit coupling. They hold for this slab and coverage, and the slab's size wasn't varied for this case."], "reacting_bonds": {"mechanism_searched": "The reacting Si atom gains OH, and the O atom from which it parts gains H.", "site_and_mechanism": "directly", "bonds_to_form": ["Si112–O119", "O111–H120"], "bonds_to_break": ["O119–H120", "Si112–O111"]}, "outcome": "One saddle was found on the path.", "values": [{"quantity": "barrier", "definition": "The energy of the saddle less that of the adsorbed complex. The path itself starts 0.08 eV above the latter, and no barrier between those two was calculated.", "eV": {"r²SCAN+rVV10": 1.55, "CCSD(T) on a cluster": 1.74, "HSE06-D3(BJ)": 1.6, "rev-vdW-DF2": 1.45, "RPBE": 1.54, "ωB97M-V on a cluster": 1.65}, "agreement": "The slab's 3 methods with dispersion span 0.15 eV, or 10% of r²SCAN+rVV10's value.", "zero_point_term_to_add_eV": {"r²SCAN+rVV10": -0.06}}, {"quantity": "saddle's energy from the gas", "definition": "The energy of the saddle less that of the reactants apart. It's negative where the saddle lies below the gas's level.", "eV": {"r²SCAN+rVV10": 0.84, "CCSD(T) on a cluster": 1.1, "HSE06-D3(BJ)": 0.95, "rev-vdW-DF2": 0.81, "RPBE": 1.3, "ωB97M-V on a cluster": 1.0}, "agreement": "The slab's 3 methods with dispersion agree on the sign, and span 0.14 eV, or 17% of r²SCAN+rVV10's value. RPBE, without dispersion, has the same sign as r²SCAN+rVV10.", "zero_point_term_to_add_eV": {"r²SCAN+rVV10": 0.03}}, {"quantity": "reverse barrier", "definition": "The energy of the saddle less that of the path's end.", "eV": {"r²SCAN+rVV10": 1.22, "CCSD(T) on a cluster": 1.36, "HSE06-D3(BJ)": 1.26, "rev-vdW-DF2": 1.16, "RPBE": 1.48, "ωB97M-V on a cluster": 1.29}, "agreement": "The slab's 3 methods with dispersion span 0.10 eV, or 8% of r²SCAN+rVV10's value.", "zero_point_term_to_add_eV": {"r²SCAN+rVV10": -0.07}}, {"quantity": "adsorption energy", "definition": "The energy of the adsorbed complex less that of the reactants apart. It's negative where the gas binds, before it reacts. Only places near the reacting sites were searched.", "eV": {"r²SCAN+rVV10": -0.71, "CCSD(T) on a cluster": -0.63, "HSE06-D3(BJ)": -0.65, "rev-vdW-DF2": -0.64, "RPBE": -0.24, "ωB97M-V on a cluster": -0.65}, "agreement": "The slab's 3 methods with dispersion agree on the sign, and span 0.07 eV, or 10% of r²SCAN+rVV10's value. RPBE, without dispersion, has the same sign as r²SCAN+rVV10.", "zero_point_term_to_add_eV": {"r²SCAN+rVV10": 0.09}}, {"quantity": "reaction energy", "definition": "The energy of the products apart less that of the reactants apart. It's negative where the step releases energy. The surface after was relaxed from this path's end, and may not be in its lowest form.", "eV": {"r²SCAN+rVV10": 0.33, "CCSD(T) on a cluster": 0.44, "HSE06-D3(BJ)": 0.41, "rev-vdW-DF2": 0.3, "RPBE": 0.08, "ωB97M-V on a cluster": 0.41}, "agreement": "The slab's 3 methods with dispersion agree on the sign, and span 0.11 eV, or 33% of r²SCAN+rVV10's value. RPBE, without dispersion, has the same sign as r²SCAN+rVV10.", "zero_point_term_to_add_eV": {"r²SCAN+rVV10": 0.04}}, {"quantity": "reaction energy before anything leaves", "definition": "The energy of the path's end less that of the reactants apart.", "eV": {"r²SCAN+rVV10": -0.38, "CCSD(T) on a cluster": -0.26, "HSE06-D3(BJ)": -0.31, "rev-vdW-DF2": -0.35, "RPBE": -0.17, "ωB97M-V on a cluster": -0.29}, "agreement": "The slab's 3 methods with dispersion agree on the sign, and span 0.07 eV, or 18% of r²SCAN+rVV10's value. RPBE, without dispersion, has the same sign as r²SCAN+rVV10.", "zero_point_term_to_add_eV": {"r²SCAN+rVV10": 0.1}}, {"quantity": "desorption energy of what leaves", "definition": "The energy of the products apart less that of the path's end. It includes the surface's relaxation afterwards, and no barrier to it was searched for.", "eV": {"r²SCAN+rVV10": 0.71, "CCSD(T) on a cluster": 0.7, "HSE06-D3(BJ)": 0.72, "rev-vdW-DF2": 0.65, "RPBE": 0.25, "ωB97M-V on a cluster": 0.7}, "agreement": "The slab's 3 methods with dispersion agree on the sign, and span 0.07 eV, or 10% of r²SCAN+rVV10's value. RPBE, without dispersion, has the same sign as r²SCAN+rVV10.", "zero_point_term_to_add_eV": {"r²SCAN+rVV10": -0.06}}], "rate_constants": {"about": "log₁₀ of rates in s⁻¹ over one saddle at one site, by harmonic transition-state theory. Each takes its method's energies, and r²SCAN+rVV10's quantum vibrations of the atoms that the zero-point terms cover, with those under 50 cm⁻¹ raised to that. The spread is that of the methods with dispersion. It isn't the whole error, since tunnelling, other paths, anharmonic motion and the other atoms' entropy are left out. None is given where a barrier is too low for the theory, or from a molecule that the method binds by under 3kT. They haven't been checked against measurements, and aren't rates of growth or etching.", "tables": [{"of": "From the gas over the saddle. It's for a free site and an ideal gas at 1 Torr, and holds while adsorbed molecules mostly desorb again. None is given where they would mostly fill the site.", "rates": [{"celsius": 25, "log10_per_second": {"r²SCAN+rVV10": null, "CCSD(T) on a cluster": -17.0, "HSE06-D3(BJ)": -14.4, "rev-vdW-DF2": -12.1, "RPBE": -20.4, "ωB97M-V on a cluster": -15.2}}, {"celsius": 250, "log10_per_second": {"r²SCAN+rVV10": -6.6, "CCSD(T) on a cluster": -9.1, "HSE06-D3(BJ)": -7.6, "rev-vdW-DF2": -6.3, "RPBE": -11.0, "ωB97M-V on a cluster": -8.1}, "spread_in_decades": 2.8}, {"celsius": 600, "log10_per_second": {"r²SCAN+rVV10": -3.3, "CCSD(T) on a cluster": -4.8, "HSE06-D3(BJ)": -3.9, "rev-vdW-DF2": -3.1, "RPBE": -5.9, "ωB97M-V on a cluster": -4.2}, "spread_in_decades": 1.7}]}, {"of": "From the adsorbed complex over the saddle. The molecule can desorb instead, so this doesn't rank gases by how readily they react.", "rates": [{"celsius": 25, "log10_per_second": {"r²SCAN+rVV10": -13.2, "CCSD(T) on a cluster": -16.4, "HSE06-D3(BJ)": -14.0, "rev-vdW-DF2": -11.5, "RPBE": -13.0, "ωB97M-V on a cluster": -14.8}, "spread_in_decades": 4.9}, {"celsius": 250, "log10_per_second": {"r²SCAN+rVV10": -2.6, "CCSD(T) on a cluster": -4.4, "HSE06-D3(BJ)": -3.0, "rev-vdW-DF2": -1.6, "RPBE": -2.5, "ωB97M-V on a cluster": -3.5}, "spread_in_decades": 2.8}, {"celsius": 600, "log10_per_second": {"r²SCAN+rVV10": 3.0, "CCSD(T) on a cluster": 2.0, "HSE06-D3(BJ)": 2.8, "rev-vdW-DF2": 3.6, "RPBE": null, "ωB97M-V on a cluster": 2.5}, "spread_in_decades": 1.6}]}, {"of": "Backwards from the path's end over the saddle. The molecule can desorb instead, so this doesn't rank gases by how readily they react.", "rates": [{"celsius": 25, "log10_per_second": {"r²SCAN+rVV10": -7.4, "CCSD(T) on a cluster": -9.7, "HSE06-D3(BJ)": -8.0, "rev-vdW-DF2": -6.4, "RPBE": -11.7, "ωB97M-V on a cluster": -8.5}, "spread_in_decades": 3.3}, {"celsius": 250, "log10_per_second": {"r²SCAN+rVV10": 1.0, "CCSD(T) on a cluster": -0.4, "HSE06-D3(BJ)": 0.6, "rev-vdW-DF2": 1.5, "RPBE": -1.5, "ωB97M-V on a cluster": 0.4}, "spread_in_decades": 1.9}, {"celsius": 600, "log10_per_second": {"r²SCAN+rVV10": 5.4, "CCSD(T) on a cluster": 4.6, "HSE06-D3(BJ)": 5.2, "rev-vdW-DF2": 5.7, "RPBE": null, "ωB97M-V on a cluster": 5.0}, "spread_in_decades": 1.1}]}]}, "notes": ["A separate search over sites and conformers found no product of this equation alone that lies more than 0.05 eV below this path's."], "states": {"about": "All of these are r²SCAN+rVV10's, unless a key names another method. An atom's number is its place in the cell, and a bonded neighbour is any atom within about 1.3 times the sum of the covalent radii, which at a saddle can be a mere contact. Energies count from the surface before the step, with any arriving gas far away. An imaginary wavenumber is from DFT's curvature along a direction that the optimiser's model gave, so its size is roughly a lower limit. Stiff vibrations are the harmonic ones above 1300 cm⁻¹, of the atoms around the reacting bonds alone. A slab's gap and edges are those of the whole thin slab at its k-points, surface states and underside included, so they aren't the material's own. Where a molecule has no bound empty level, its LUMO is a state of its box. The dipole is the whole cell's, and is positive where its positive end is on top. Bader's charges are from VASP's smooth valence density, in basins that critic2 found, and in tests lay up to 0.23 e from those of our DFT code (about 6% of Si's, and 10% of H's). ", "in_order": [{"state": "the surface before the step", "is": "a minimum", "lengths_Å": {"Si112–O111": 1.6}, "stiff_vibrations_per_cm": [1440, 1450, 3041, 3125, 3133], "bonded_neighbours_Å": {"O111": "Si112 1.60, Si81 1.61", "Si112": "F117 1.58, F118 1.60, O111 1.60, C113 1.82"}, "bader_charges_e": {"O111": -1.63, "Si112": 3.14}, "gap_eV": {"r²SCAN+rVV10": 6.71, "HSE06-D3(BJ)": 7.76}, "band_edges_from_the_vacuum_eV": {"r²SCAN+rVV10": {"highest_filled": -8.14, "lowest_empty": -1.44}, "HSE06-D3(BJ)": {"highest_filled": -9.04, "lowest_empty": -1.28}}, "dipole_e_Å": 0.04, "angles_deg": {"Si112–O111–Si81": 162}}, {"state": "the arriving gas", "is": "a molecule of H₂O", "lengths_Å": {"O119–H120": 0.96}, "stiff_vibrations_per_cm": [1629, 3778, 3882], "bonded_neighbours_Å": {"O119": "H120 0.96, H121 0.96", "H120": "O119 0.96"}, "bader_charges_e": {"O119": -1.25, "H120": 0.62}, "homo_lumo_gap_eV": {"r²SCAN+rVV10": 7.19, "HSE06-D3(BJ)": 7.95}}, {"state": "the adsorbed complex", "is": "a minimum off the path, the lowest that was found with the gas whole, which may lie at another site", "energy_eV": -0.71, "lengths_Å": {"O119–H120": 0.96, "O119–H102": 1.71, "H121–O97": 1.93}, "stiff_vibrations_per_cm": [1434, 1435, 1649, 3032, 3114, 3126, 3573, 3834], "bonded_neighbours_Å": {"O97": "H101 0.97, Si73 1.63", "H102": "O98 0.99", "O119": "H120 0.96, H121 0.97", "H120": "O119 0.96", "H121": "O119 0.97"}, "bader_charges_e": {"O97": -1.49, "H102": 0.69, "O119": -1.29, "H120": 0.64, "H121": 0.67, "sum over the atoms from the gas": 0.02}, "gap_eV": {"r²SCAN+rVV10": 6.49, "HSE06-D3(BJ)": 7.61}, "dipole_e_Å": 0.02}, {"state": "the path's start", "is": "a minimum", "energy_eV": -0.63, "lengths_Å": {"Si112–O119": 3.55, "O111–H120": 2.01, "O119–H120": 0.97, "Si112–O111": 1.63}}, {"state": "the saddle", "is": "a saddle", "energy_eV": 0.84, "lengths_Å": {"Si112–O119": 1.79, "O111–H120": 1.32, "O119–H120": 1.11, "Si112–O111": 2.03}, "angles_deg": {"H120–O119–Si112": 85, "O111–Si112–O119": 71, "O119–H120–O111": 133, "Si112–O111–H120": 70}, "imaginary_wavenumber_per_cm": 522, "stiff_vibrations_per_cm": [1438, 1440, 1453, 2066, 3028, 3103, 3136, 3321], "bonded_neighbours_Å": {"O111": "Si81 1.59, Si112 2.03", "Si112": "F117 1.59, F118 1.62, O119 1.79, O111 2.03, C113 1.84", "O119": "H121 0.99, H120 1.11, Si112 1.79", "H120": "O119 1.11"}, "bader_charges_e": {"O111": -1.55, "Si112": 3.13, "O119": -1.43, "H120": 0.66}, "gap_eV": {"r²SCAN+rVV10": 6.24, "HSE06-D3(BJ)": 7.26}, "dipole_e_Å": -0.35}, {"state": "the path's end", "is": "a minimum", "energy_eV": -0.38, "lengths_Å": {"Si112–O119": 1.64, "O111–H120": 0.97, "O119–H120": 1.87, "Si112–O111": 3.6}, "stiff_vibrations_per_cm": [1438, 1441, 3034, 3114, 3129, 3342, 3604], "bonded_neighbours_Å": {"O111": "H120 0.97, Si81 1.61", "Si112": "F117 1.58, F118 1.58, O119 1.64, C113 1.83", "O119": "H121 0.99, Si112 1.64", "H120": "O111 0.97"}, "bader_charges_e": {"O111": -1.5, "Si112": 3.14, "O119": -1.51, "H120": 0.69}, "gap_eV": {"r²SCAN+rVV10": 6.62, "HSE06-D3(BJ)": 7.7}, "dipole_e_Å": -0.06}, {"state": "the surface after the step", "is": "a minimum", "lengths_Å": {"O111–H120": 0.97}, "stiff_vibrations_per_cm": [3763], "bonded_neighbours_Å": {"O111": "H120 0.97, Si81 1.63", "H120": "O111 0.97"}, "bader_charges_e": {"O111": -1.47, "H120": 0.68}, "gap_eV": {"r²SCAN+rVV10": 6.72, "HSE06-D3(BJ)": 7.76}, "band_edges_from_the_vacuum_eV": {"r²SCAN+rVV10": {"highest_filled": -8.33, "lowest_empty": -1.61}, "HSE06-D3(BJ)": {"highest_filled": -9.22, "lowest_empty": -1.45}}, "dipole_e_Å": -0.12}, {"state": "the leaving gas", "is": "a molecule of SiCH₄OF₂", "lengths_Å": {"Si112–O119": 1.62}, "stiff_vibrations_per_cm": [1443, 1445, 3040, 3126, 3128, 3854], "bonded_neighbours_Å": {"Si112": "F118 1.59, F117 1.59, O119 1.62, C113 1.83", "O119": "H121 0.96, Si112 1.62"}, "bader_charges_e": {"Si112": 3.15, "O119": -1.47}, "homo_lumo_gap_eV": {"r²SCAN+rVV10": 8.25, "HSE06-D3(BJ)": 8.96}}]}, "structures": {"about": "Positions in Å of the reacting groups and the atoms that hold them, with the vacuum along +z. The minima and saddles are r²SCAN+rVV10's. The slab is periodic in its plane, so two bonded atoms may be printed a cell apart.", "the path's start": "Si81 5.12 12.30 12.79; O111 5.11 11.68 14.29; Si112 6.20 11.38 15.46; C113 7.87 12.09 15.25; H114 8.30 11.82 14.29; H115 7.83 13.18 15.32; H116 8.53 11.72 16.04; F117 5.53 11.86 16.81; F118 6.27 9.79 15.58; O119 2.96 9.93 15.32; H120 3.65 10.59 15.13; H121 3.31 9.13 14.88", "the saddle": "Si81 5.05 12.37 12.78; O111 4.80 11.61 14.15; Si112 4.81 11.01 16.09; C113 6.65 11.12 16.08; H114 7.07 10.27 15.53; H115 6.99 12.03 15.57; H116 7.04 11.09 17.10; F117 3.90 12.27 16.42; F118 4.59 10.16 17.45; O119 3.82 9.86 15.14; H120 4.06 10.52 14.29; H121 4.25 8.99 14.93", "the path's end": "Si81 5.07 12.32 12.81; O111 5.00 11.71 14.29; Si112 3.55 9.66 16.87; C113 5.24 10.10 17.39; H114 5.96 9.36 17.02; H115 5.52 11.07 16.99; H116 5.33 10.13 18.48; F117 2.49 10.72 17.37; F118 3.12 8.26 17.46; O119 3.34 9.65 15.24; H120 4.30 11.07 14.52; H121 3.87 9.00 14.73"}, "run_times": ["relaxations with the learned potential PET-MAD and D3(BJ) (118 atoms): 128 s on 8 vCPUs (AMD EPYC).", "search for the step's paths with the learned potential PET-MAD and D3(BJ) (121 atoms): 4,221 s on 16 vCPUs (AMD EPYC).", "starts for a second search with the learned potential PET-MAD and D3(BJ) (121 atoms): 376 s on 8 vCPUs (AMD EPYC).", "searches for saddles and their ends with a learned potential, and not DFT (121 atoms): 44 s on one shared H100.", "single points on a second search's paths with the learned potential PET-MAD and D3(BJ) (121 atoms): 305 s on 4 vCPUs (AMD EPYC).", "search for the lowest product with the learned potential PET-MAD and D3(BJ) (121 atoms): 579 s on 16 vCPUs (AMD EPYC).", "first guesses at the step's saddles with the learned potential PET-MAD and D3(BJ) (121 atoms): 593 s on 16 vCPUs (AMD EPYC).", "relaxations with a learned potential, and not DFT (112 atoms): 10 s on one shared H100.", "checks of the proposed structures with the learned potential PET-MAD and D3(BJ) (121 atoms): 82 s on 8 vCPUs (AMD EPYC).", "single points of a molecule or a capped cluster in HSE06-D3(BJ), ωB97M-V, r²SCAN+rVV10, in a triple-zeta basis, in PySCF, 7 runs (3 to 15 atoms): 12 to 108 s each on 8 vCPUs (AMD EPYC).", "CCSD(T) of a molecule or a capped cluster in a triple-zeta basis, with MP2 in a quadruple-zeta one, in PySCF, 4 runs (3 to 12 atoms): 6 to 76 s each on 8 vCPUs (AMD EPYC).", "CCSD(T) of a molecule or a capped cluster in a triple-zeta basis, with MP2 in a quadruple-zeta one, in PySCF, 3 runs (15 atoms): 184 to 189 s each on 16 vCPUs (AMD EPYC, Intel Xeon)."]}